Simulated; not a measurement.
{"formula": "MnRu3Ir12", "space_group": "P4/mmm", "property": "plasma frequency and Fermi velocity", "method": {"name": "r²SCAN", "program": "The DFT code and BoltzTraP2 26.3.1", "known_error": "In our tests on 28 metals, its plasma frequencies missed the measured ones by 13% in the median and were mostly too high, most of all in the magnets Fe and FeSn, at 1.7 and 2.6 times the measured."}, "notes": ["BoltzTraP2 interpolated the bands from 1539 irreducible k-points. The sums over the Fermi surface are at 300 K, without spin–orbit coupling. The plasma frequency is Drude's, unscreened. All electrons are taken to have one mean free path λ, which isn't calculated. Correlations that make electrons heavier are left out.", "These are the figures of the magnetic order that is given, and can change much with that order.", "The remaining notes are on the crystal's structure and ground state.", "r²SCAN can give a metal moments that are too large, or that the real one lacks, and can choose the wrong order."], "caution": "The crystal's structure or ground state is in some doubt; see the notes after the results.", "structure": {"cell": {"a": 3.824, "c": 15.337}, "sites": [["Mn", "1a", 0, 0, 0], ["Ru", "1b", 0, 0, 0.5], ["Ru", "2g", 0, 0, 0.2487], ["Ir", "1c", 0.5, 0.5, 0], ["Ir", "1d", 0.5, 0.5, 0.5], ["Ir", "2h", 0.5, 0.5, 0.2505], ["Ir", "4i", 0, 0.5, 0.1265], ["Ir", "4i", 0, 0.5, 0.3751]], "relaxed_in": "r²SCAN", "starting_structure": "a calculated one from the Alexandria database"}, "values": {"plasma_frequency_eV": 6.13, "rms_fermi_velocity_1e5_m_per_s": 4.76, "resistivity_times_mean_free_path_1e-16_ohm_m2": 6.81, "lowest_plasma_frequency_eV": 4.45, "highest_plasma_frequency_eV": 6.82, "resistivity_times_mean_free_path_along_best_axis_1e-16_ohm_m2": 5.65, "resistivity_times_mean_free_path_along_worst_axis_1e-16_ohm_m2": 11.6, "spin_polarisation_of_current_percent": 7}, "ground_state": {"method": "r²SCAN", "program": "dft", "energy_above_hull_meV_per_atom": 4, "magnetic_order": "ferromagnetic", "kind_of_order_is_decided_in_this_method": false}, "notes_on_the_results": {"notes": ["The plasma frequency is 6.82 eV in the ab plane and 4.45 along c, with a root mean square of 6.13.", "The resistivity times λ is 5.65 × 10⁻¹⁶ Ω m² in the ab plane and 11.6 along c, with a harmonic mean of 6.81.", "The mean plasma frequency is 4.49 eV for the majority spin and 4.17 eV for the minority spin, which add in squares. In these sums the two spins have 0.47 and 0.42 states per eV and atom, with root-mean-square velocities of 4.81 and 4.70 × 10⁵ m/s. With one relaxation time, the current's spin polarisation is 7%, in favour of the majority spin.", "The remaining notes are on the crystal's structure and ground state.", "The magnetic order is undecided, since the lowest states are too close to rank with confidence."]}, "run_times": {"this_property": ["r²SCAN single point with band energies, 19 runs (16 atoms, 1,152 k-points, spin-polarised): from 44 s (bands at 160 k-points) to 2.7 min (bands at 256 k-points) on 16 vCPUs, summing to 33 min.", "BoltzTraP2, band interpolation and Boltzmann transport, 5 runs (16 atoms): from 8 s (41 bands, 45 irreducible k-points) to 31 s (42 bands, 1,539 irreducible k-points) on 4 vCPUs (AMD EPYC), summing to 73 s.", "Together these used 8.9 vCPU-hours."]}}